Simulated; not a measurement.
{"formula": "Mg3InGa2", "space_group": "P4/mmm", "property": "Bader charges", "method": {"name": "r²SCAN, with Bader's analysis of the density", "program": "our DFT code", "known_error": "In our tests on over 100 crystals, our DFT code's and VASP's mean charges of an element differed by 0.01 e in the median, and by about 0.3 e at most, in perchlorates, where our DFT code's match a calculation with all the electrons."}, "notes": ["A Bader charge is not an oxidation state: in a salt it's usually smaller, and in an alloy it also counts how the atoms share the space.", "Our own script averages the atoms' charges, and gives any maximum of the density on a bond between two like atoms of a non-metal or metalloid to those atoms.", "Electrons between the atoms, as in an electride, count as an atom's unless the density has a maximum there."], "structure": {"cell": {"a": 3.116, "c": 12.32}, "sites": [["Mg", "1a", 0, 0, 0], ["Mg", "2g", 0, 0, 0.3129], ["In", "1d", 0.5, 0.5, 0.5], ["Ga", "2h", 0.5, 0.5, 0.158]], "relaxed_in": "r²SCAN", "starting_structure": "a calculated one from the Alexandria database"}, "values": {"mean_charges_e": {"Mg": 1.49, "In": -1.22, "Ga": -1.63}, "mean_basin_volumes_Å3": {"Mg": 7.2, "In": 34.5, "Ga": 31.8}}, "ground_state": {"method": "r²SCAN", "program": "our DFT code", "energy_above_hull_meV_per_atom": 33, "magnetic_order": "none"}, "run_times": {"this_property": ["Our DFT code, r²SCAN single point with Bader charges (6 atoms, 726 k-points): 14 s on 4 vCPUs (AMD EPYC)."]}}